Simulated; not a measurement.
{"formula": "CdGeO3", "space_group": "Pnma", "property": "lattice thermal conductivity", "of": {"temperature_K": 600}, "method": {"name": "the phonons' Boltzmann equation with three-phonon, four-phonon and isotope scattering, and wave-like tunnelling between branches, on forces from r²SCAN", "program": "The DFT code, phono3py 4.13 and FourPhonon 1.3, with our own scripts for the force constants", "known_error": "In our test of r²SCAN near 300 K on 7 crystals with such strongly damped phonons, it was typically a factor of 1.4 from the measured value, and mostly too low."}, "notes": ["The crystal is taken as perfectly ordered, and any mixing of its elements on one kind of site, as in a solid solution, would usually lower the conductivity, and greatly if their masses differ widely.", "The conductivity is a mean over directions, for the perfect lattice as it is at 0 K, whether or not that survives to this temperature.", "The force constants were fitted to the forces in 70 randomly displaced supercells, with Born charges found by perturbation theory with r²SCAN.", "The strongest bonds set the cubic forces' share, which says little of a loosely held atom.", "The carriers' medians are weighted by the heat that each mode carries, and that of the free path needn't be the product of the other two. These medians follow whichever modes still carry the heat, so more scattering can raise them.", "Branches are counted from the lowest at each wavevector.", "The phonons' mesh has 315 wavevectors, and a listed mode's share of the heat is that of all its equivalent wavevectors together. The modes nearest Γ also stand for the longer waves that the mesh misses, so their shares, and those of the lowest frequencies, depend on the mesh.", "Tunnelling between branches is in the conductivity, and is left out of the shares of the heat and of the medians.", "Wavevectors q are in the reciprocal axes of the conventional cell.", "The remaining notes are on the crystal's structure and ground state.", "The gap of an oxide of Zn, Cd, In or tetravalent Sn in r²SCAN is often half the real one."], "caution": "Some of these results are doubtful; see the notes after them.", "structure": {"cell": {"a": 5.279, "b": 7.445, "c": 5.225}, "sites": [["Cd", "4c", 0.0346, 0.25, 0.492], ["Ge", "4a", 0, 0, 0], ["O", "4c", 0.4746, 0.25, 0.5874], ["O", "8d", 0.2106, 0.5459, 0.7069]], "relaxed_in": "r²SCAN", "starting_structure": "a calculated one from the Materials Project"}, "values": {"conductivity_W_per_m_K": 3.7, "conductivity_by_axis_W_per_m_K": {"a": 3.6, "b": 3.8, "c": 3.7}, "isotopically_pure_conductivity_W_per_m_K": 3.7, "conductivity_in_100_nm_grains_W_per_m_K": 3.0, "conductivity_by_axis_within_one_100_nm_grain_W_per_m_K": {"a": 3.0, "b": 3.1, "c": 3.0}, "frequency_below_which_heat_is_carried_in_100_nm_grains_cm-1": {"50%": 77, "90%": 357}, "percent_of_heat_by_the_lowest_three_branches_in_100_nm_grains": 63, "lattice_thermal_diffusivity_mm2_per_s": 0.98, "isochoric_heat_capacity_MJ_per_m3_K": 3.76, "heat_carriers": {"median_free_path_nm": 22, "median_speed_km_per_s": 3.3, "median_lifetime_ps": 5.3, "percent_of_heat_capacity_that_carries_half_the_heat": 0.4}, "frequency_below_which_heat_is_carried_cm-1": {"50%": 70, "90%": 292}, "percent_of_heat_by_frequency_cm-1": {"0 to 50": 28, "50 to 100": 44, "100 to 150": 4, "150 to 200": 6, "200 to 250": 4, "250 to 300": 4, "300 to 350": 1, "350 to 400": 1, "400 to 450": 1, "450 to 500": 1, "over 500": 4}, "percent_of_heat_by_branch": {"1": 21, "2": 28, "3": 23, "4": 1, "5": 1, "6": 0, "7 to 60": 27}, "modes_that_carry_the_most_heat": [{"branch": 3, "at": "q = (0, 0, 1/9)", "equivalent_wavevectors": 2, "frequency_cm-1": 50, "speed_km_per_s": 6.8, "lifetime_ps": 16, "percent_of_heat": 5.0}, {"branch": 1, "at": "q = (0, 1/5, 0)", "equivalent_wavevectors": 2, "frequency_cm-1": 35, "speed_km_per_s": 3.8, "lifetime_ps": 28, "percent_of_heat": 3.8}, {"branch": 3, "at": "q = (0, 1/5, 1/9)", "equivalent_wavevectors": 4, "frequency_cm-1": 77, "speed_km_per_s": 6.1, "lifetime_ps": 6.1, "percent_of_heat": 3.4}, {"branch": 2, "at": "q = (0, 0, 1/9)", "equivalent_wavevectors": 2, "frequency_cm-1": 28, "speed_km_per_s": 3.8, "lifetime_ps": 32, "percent_of_heat": 3.1}, {"branch": 3, "at": "q = (1/7, 0, 0)", "equivalent_wavevectors": 2, "frequency_cm-1": 60, "speed_km_per_s": 6.1, "lifetime_ps": 8.9, "percent_of_heat": 3.1}, {"branch": 2, "at": "q = (1/7, 0, 0)", "equivalent_wavevectors": 2, "frequency_cm-1": 37, "speed_km_per_s": 4.0, "lifetime_ps": 20, "percent_of_heat": 2.9}, {"branch": 2, "at": "q = (1/7, 1/5, 1/9)", "equivalent_wavevectors": 8, "frequency_cm-1": 55, "speed_km_per_s": 3.5, "lifetime_ps": 9.1, "percent_of_heat": 2.9}, {"branch": 1, "at": "q = (1/7, 0, 1/9)", "equivalent_wavevectors": 4, "frequency_cm-1": 44, "speed_km_per_s": 3.5, "lifetime_ps": 15, "percent_of_heat": 2.8}], "heat_capacity_weighted_anharmonic_linewidth_percent_of_frequency": 6.1, "cubic_forces_at_classical_thermal_displacements_percent_of_harmonic": 20, "four_phonon_percent_of_heat_carrying_phonons_scattering": 13, "tunnelling_percent_of_conductivity": 24}, "ground_state": {"method": "r²SCAN", "program": "dft", "energy_above_hull_meV_per_atom": 82, "magnetic_order": "none"}, "notes_on_the_results": {"notes": ["The conductivity would be 12% higher without four-phonon scattering, and unchanged in the relaxation-time approximation.", "Our own correction for the longest sound waves, which phono3py's mesh samples poorly, gives 14% of the conductivity.", "The grains' walls are taken to scatter every phonon. The conductivity in grains includes 0.89 W/(m K) of tunnelling, which was calculated again with the walls' scattering added to the modes' widths. The values by axis within one grain include tunnelling.", "Tunnelling isn't calculated again for the mean values without four-phonon scattering and with one isotope of each element, but is held at 0.89 W/(m K).", "By the fitted force constants, the lowest optical mode at Γ is 103 cm⁻¹, moving the atoms mostly along b, with 86% of its kinetic energy on Cd; and the lowest mode of the waves that double the cell, at q = (0, 1/2, 0), is 80 cm⁻¹, moving the atoms mostly along a, with 65% of its kinetic energy on Cd, 23% on Ge and 13% on O. A mode can be low because its atoms are heavy, so these shares needn't show which atom is held most loosely.", "At 600 K its phonons are strongly damped. Heat then also shifts their frequencies, which is left out, and can change the value by a third or more.", "A separate calculation of its harmonic spectrum, by frozen waves, found no imaginary mode at its own wavevectors.", "The remaining notes are on the crystal's structure and ground state.", "Another structure of this formula, one from the Materials Project in space group I4_1/a, lies 77 meV per atom below the crystal."]}, "run_times": {"this_property": ["Drawing of randomly displaced supercells: 2 s on 4 vCPUs (AMD EPYC).", "r²SCAN single point, 74 runs: from 13 s (60 atoms, 12 k-points) to 65 s (100 atoms, 18 k-points) on 16 vCPUs (Intel Xeon), summing to 35 min.", "r²SCAN DFPT permittivity and Born charges with their ground state (20 atoms, 72 k-points, further k-points of its own for the field's response): 58 s on 16 vCPUs (Intel Xeon).", "phono3py and FourPhonon, phonon Boltzmann transport with three-phonon scattering and randomly sampled four-phonon processes, after a fit of force constants to given forces (20 atoms, 315 three-phonon q-points): 4.3 min on 16 vCPUs (Intel Xeon).", "Together these used 11 vCPU-hours."]}}